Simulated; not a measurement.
{"material": "amorphous SiO₂/largely crystalline HfO₂ with an oxide layer of Sn, at 10.9×10¹⁴ cations/cm²", "family": "thinner and thicker dipole layers between amorphous silica and largely crystalline hafnia", "design": {"dopant": "Sn", "codopant": null, "share": 50, "cations": 12}, "added_cations_1e14_per_cm2": {"Sn": 10.88}, "method": "Learned potentials made this structure. NEP89 quenched the two films, and PET-MAD relaxed them, and then, with every mass set to 25 u, melted the middle of the stack at 5000 K, held it at 3200 K for 4.5 ps, cooled it to 1400 K in 9 ps and then to 100 K, and relaxed it. r²SCAN at 500 eV (PAW, Γ point, dipole correction) then relaxed it for up to 12 steps, towards 0.12 eV/Å. Atoms tagged 0 stayed where the potentials put them, and those tagged 2 moved as one body. The undoped stacks' and crystalline oxides' values were calculated beforehand in the DFT code, with the same PAW files. A threshold shift is the vacuum step of a blank, which is the same stack with a layer of HfO₂, less this stack's. The blank's layer has as many cations as this one. What HSE06 adds to the blank is taken from a blank with eight. No cell was tested for whether bonds still join the silica to the hafnia.", "check_against_measurements": "At this dose the method failed its check. With La, Al and Y, mean shifts from the blank were 0.37 V off, where predicting no shift gives 0.29, though the three came out in the measured order. From the stack with no layer, which wasn't the check's zero, they were 0.20 V off. The measured values were interpolated or scaled from other doses, and the other elements and quantities are unchecked at this one. No measured shift was compared for Sn.", "limits": "There is no silicon channel, gate metal or fixed charge, and the layer was put at the interface by hand. The potentials have no explicit long-range electrostatics. PET-MAD's energies favour large dipoles more than r²SCAN's do, so it probably exaggerates differences between layers. The slab's free faces can set its gap. The melt's height is fixed by an assumed volume for each oxide, which the added thickness mostly repeats.", "note": "This is one small glass. Its step scatters from glass to glass by 0.6 to 1.2 V, depending on the layer, so only the mean of many is a prediction. A state's shares are as the DFT code divides it among the atoms, and another division would give other shares.", "zero_of_the_shifts": "The blank only adds HfO₂ to HfO₂, which should shift nothing, yet its vacuum step lies 0.41 ± 0.05 V from that of the stack with no layer, for an unknown cause. So the zero of these shifts is unsure by about that much, and those from the blank were mostly more negative than the measured ones.", "threshold_shift_of_all_cells_V": {"mean": 0.073, "standard_error": 0.07, "cells": 122, "mean_from_the_stack_with_no_layer": 0.473}, "r2SCAN": {"vacuum_step_hafnia_less_silica_eV": -1.333, "slab_gap_eV": 2.066, "highest_filled_state_shares": {"Si": 0.0, "O": 0.92, "Hf": 0.07, "Sn": 0.0}, "lowest_empty_state_shares": {"Si": 0.02, "O": 0.58, "Hf": 0.04, "Sn": 0.36}, "threshold_shift_V": -0.895, "largest_force_left_eV_per_angstrom": 0.076, "dopants": {"Sn": {"effective_coordination_number": 4.9, "oxygen_bond_angstrom": 2.027, "share_of_its_oxygens_on_Si": 0.36, "share_of_its_oxygens_on_Hf": 0.57}}, "Si_O_Si_bridges": 40, "oxygens_on_one_Si": 16, "O_O_bonds": 0}, "structure_from_the_learned_potentials": {"cell_angstrom": [10.5, 10.5, 31.0], "elements": "Si O O O O O O Si O Si O O Si O Si Si O O O O O O O Si O Si Si Si O Si O O Si O Si O O O Si Si O O O O O O Si Si O O O O O O Si Si O O O O O Si Si O O O O Si O Si O Si O Hf Hf O Hf Hf Hf O O Hf Hf O O Hf Hf O Hf O O O O O O O Hf O Hf Hf O O O Hf O O O O O O Hf O O Hf O O O Hf O O O Hf O O O Hf O Hf O O O O O O O Hf Hf O Hf Hf O O O O O O O Sn O O Sn Sn O O Sn O Sn Sn O O Sn Sn O O Sn O O O O O Sn O O O Sn O O O Sn O", "tags": "000101010101000101100110101010011100000101101001111000110010110010111110122221212221221211212122211112212211221111111222222112211121212112212111111111111111111111111111111111111111", "positions_angstrom": [[4.192, 7.309, 6.426], [10.113, 2.678, 7.102], [5.676, 0.878, 5.304], [2.963, 5.724, 13.957], [7.445, 2.252, 6.809], [1.094, 7.468, 10.913], [2.158, 2.069, 6.58], [1.245, 8.256, 12.308], [2.629, 6.923, 6.198], [2.075, 4.392, 13.727], [1.363, 6.406, 8.526], [2.6, 5.376, 10.817], [7.486, 5.762, 8.76], [6.693, 7.176, 8.647], [5.198, 10.013, 6.123], [8.214, 0.31, 9.914], [8.448, 8.192, 6.559], [7.597, 5.327, 10.31], [5.6, 9.943, 12.733], [10.499, 6.681, 6.158], [5.989, 3.708, 5.436], [3.832, 3.224, 10.202], [1.133, 9.805, 11.911], [3.377, 1.341, 7.376], [10.008, 6.041, 15.287], [1.363, 6.176, 6.898], [1.554, 0.761, 12.464], [5.959, 2.256, 6.186], [5.103, 1.456, 14.673], [1.162, 3.162, 7.262], [6.44, 9.789, 7.144], [9.051, 3.377, 11.928], [1.283, 6.076, 10.121], [9.217, 0.324, 11.163], [8.837, 1.728, 7.406], [5.156, 6.067, 6.066], [8.263, 9.516, 8.962], [6.666, 4.734, 7.806], [5.213, 7.354, 9.264], [9.91, 4.723, 11.934], [4.788, 8.552, 5.519], [5.214, 4.711, 11.929], [4.842, 5.874, 9.785], [4.737, 2.256, 7.286], [6.725, 0.118, 10.574], [1.644, 3.34, 8.817], [6.424, 5.077, 6.212], [6.095, 0.399, 13.967], [7.466, 1.195, 13.631], [1.491, 3.818, 15.142], [0.746, 4.699, 12.85], [8.926, 6.031, 8.076], [8.643, 1.626, 9.014], [3.774, 10.405, 6.792], [3.734, 7.137, 13.821], [6.164, 9.275, 11.342], [4.245, 7.67, 8.023], [7.83, 5.786, 5.711], [5.046, 8.52, 10.387], [1.404, 4.589, 6.575], [8.868, 5.82, 12.727], [9.408, 6.837, 14.011], [8.938, 6.659, 6.566], [8.978, 0.225, 6.794], [3.064, 3.193, 13.346], [2.813, 1.052, 8.873], [10.454, 5.187, 10.484], [2.497, 2.343, 9.835], [1.776, 1.766, 11.169], [4.113, 4.741, 10.724], [8.032, 7.574, 14.395], [8.029, 9.513, 7.352], [7.323, 0.357, 18.504], [9.574, 1.528, 25.27], [4.326, 9.362, 24.169], [0.827, 7.923, 25.693], [6.074, 1.526, 25.27], [2.545, 2.124, 18.259], [9.574, 6.778, 25.269], [3.195, 1.178, 20.114], [2.576, 8.245, 23.876], [7.823, 9.364, 24.172], [2.575, 6.774, 25.266], [5.717, 0.743, 20.715], [0.821, 5.482, 25.635], [0.825, 4.111, 24.167], [7.914, 5.089, 20.38], [7.82, 5.484, 25.642], [2.508, 2.473, 21.624], [1.946, 1.114, 16.38], [7.826, 2.677, 25.696], [0.197, 6.192, 18.066], [6.075, 2.997, 23.881], [6.462, 8.101, 17.054], [7.826, 7.926, 25.696], [4.324, 7.923, 25.695], [7.823, 4.114, 24.17], [4.352, 3.226, 22.054], [9.677, 7.46, 21.819], [4.255, 9.893, 19.999], [4.478, 0.202, 18.012], [2.575, 2.994, 23.875], [4.322, 2.674, 25.694], [5.851, 6.896, 18.638], [7.82, 0.235, 25.645], [9.563, 0.275, 23.685], [5.048, 5.336, 17.867], [4.304, 9.1, 21.946], [0.827, 2.673, 25.694], [2.57, 0.27, 23.684], [2.524, 7.522, 21.699], [7.914, 9.028, 22.087], [4.202, 6.582, 21.984], [8.268, 2.184, 18.358], [3.845, 2.896, 16.635], [4.176, 8.073, 18.714], [7.818, 1.396, 21.981], [0.825, 9.361, 24.168], [9.573, 8.249, 23.881], [6.07, 0.274, 23.684], [0.821, 0.232, 25.637], [4.324, 4.112, 24.168], [2.571, 5.52, 23.683], [7.893, 3.869, 22.061], [6.894, 3.245, 19.798], [6.075, 6.775, 25.269], [6.069, 5.523, 23.683], [5.962, 7.405, 21.827], [0.804, 3.738, 21.942], [2.104, 6.33, 19.934], [4.325, 0.232, 25.64], [2.401, 3.47, 19.895], [6.076, 8.248, 23.881], [6.213, 8.672, 20.063], [9.562, 5.524, 23.684], [6.202, 2.548, 21.55], [9.578, 2.344, 21.635], [9.574, 2.999, 23.881], [2.575, 1.525, 25.267], [2.33, 7.442, 18.264], [4.324, 5.481, 25.639], [2.504, 6.222, 16.774], [7.84, 6.556, 21.849], [9.488, 3.401, 19.8], [6.246, 5.364, 15.244], [9.796, 5.839, 20.503], [0.632, 9.118, 22.065], [7.509, 10.279, 20.616], [7.221, 8.049, 11.594], [9.078, 9.306, 16.909], [3.153, 1.885, 14.882], [5.528, 4.044, 16.512], [9.731, 8.561, 19.919], [0.055, 7.8, 13.352], [6.21, 7.393, 15.135], [1.06, 0.777, 18.709], [0.592, 10.15, 20.343], [0.231, 0.067, 16.975], [2.74, 0.515, 13.515], [5.318, 7.036, 13.198], [9.428, 7.739, 18.071], [6.11, 10.087, 17.124], [4.23, 7.797, 15.223], [0.894, 6.68, 22.304], [9.063, 1.572, 12.632], [6.396, 9.801, 15.18], [2.727, 8.034, 12.944], [0.33, 1.371, 13.391], [0.822, 1.274, 21.544], [0.983, 8.765, 17.598], [6.672, 6.126, 11.884], [1.113, 3.723, 17.904], [7.926, 6.476, 18.612], [6.028, 5.906, 20.364], [0.899, 5.146, 16.454], [2.307, 9.01, 20.096], [9.252, 0.754, 20.09], [7.025, 2.908, 17.032], [0.79, 4.732, 19.777], [9.516, 1.618, 16.972]]}, "structure_after_r2SCAN": {"cell_angstrom": [10.5, 10.5, 31.0], "elements": "Si O O O O O O Si O Si O O Si O Si Si O O O O O O O Si O Si Si Si O Si O O Si O Si O O O Si Si O O O O O O Si Si O O O O O O Si Si O O O O O Si Si O O O O Si O Si O Si O Hf Hf O Hf Hf Hf O O Hf Hf O O Hf Hf O Hf O O O O O O O Hf O Hf Hf O O O Hf O O O O O O Hf O O Hf O O O Hf O O O Hf O O O Hf O Hf O O O O O O O Hf Hf O Hf Hf O O O O O O O Sn O O Sn Sn O O Sn O Sn Sn O O Sn Sn O O Sn O O O O O Sn O O O Sn O O O Sn O", "tags": "000101010101000101100110101010011100000101101001111000110010110010111110122221212221221211212122211112212211221111111222222112211121212112212111111111111111111111111111111111111111", "positions_angstrom": [[4.192, 7.309, 6.426], [10.113, 2.678, 7.102], [5.676, 0.878, 5.304], [2.972, 5.844, 13.909], [7.445, 2.252, 6.809], [1.167, 7.527, 10.881], [2.158, 2.069, 6.58], [1.277, 8.327, 12.27], [2.629, 6.923, 6.198], [2.092, 4.51, 13.684], [1.363, 6.406, 8.526], [2.602, 5.38, 10.819], [7.486, 5.762, 8.76], [6.693, 7.176, 8.647], [5.198, 10.013, 6.123], [8.196, 0.316, 9.901], [8.448, 8.192, 6.559], [7.594, 5.342, 10.314], [5.592, 9.997, 12.688], [10.499, 6.681, 6.158], [5.989, 3.708, 5.436], [3.842, 3.231, 10.205], [1.121, 9.875, 11.895], [3.377, 1.341, 7.376], [10.034, 6.133, 15.255], [1.363, 6.176, 6.898], [1.53, 0.83, 12.452], [5.959, 2.256, 6.186], [5.097, 1.526, 14.617], [1.162, 3.162, 7.262], [6.44, 9.789, 7.144], [9.054, 3.447, 11.899], [1.304, 6.113, 10.12], [9.18, 0.322, 11.168], [8.837, 1.728, 7.406], [5.156, 6.067, 6.066], [8.263, 9.516, 8.962], [6.666, 4.734, 7.806], [5.213, 7.354, 9.264], [9.906, 4.796, 11.925], [4.788, 8.552, 5.519], [5.219, 4.75, 11.941], [4.84, 5.878, 9.787], [4.737, 2.256, 7.286], [6.694, 0.145, 10.523], [1.644, 3.34, 8.817], [6.424, 5.077, 6.212], [6.087, 0.492, 13.884], [7.422, 1.336, 13.532], [1.553, 3.946, 15.119], [0.735, 4.791, 12.848], [8.926, 6.031, 8.076], [8.643, 1.626, 9.014], [3.774, 10.405, 6.792], [3.761, 7.25, 13.791], [6.152, 9.304, 11.307], [4.245, 7.67, 8.023], [7.83, 5.786, 5.711], [5.032, 8.53, 10.376], [1.404, 4.589, 6.575], [8.86, 5.883, 12.723], [9.433, 6.918, 13.978], [8.938, 6.659, 6.566], [8.978, 0.225, 6.794], [3.072, 3.311, 13.277], [2.813, 1.052, 8.873], [10.454, 5.265, 10.484], [2.505, 2.355, 9.828], [1.744, 1.823, 11.154], [4.12, 4.748, 10.735], [8.089, 7.705, 14.368], [8.029, 9.513, 7.352], [7.433, 0.557, 18.428], [9.67, 1.779, 25.192], [4.422, 9.612, 24.091], [0.923, 8.173, 25.615], [6.17, 1.777, 25.192], [2.611, 2.332, 18.211], [9.67, 7.028, 25.191], [3.304, 1.413, 20.028], [2.672, 8.496, 23.798], [7.919, 9.615, 24.094], [2.671, 7.025, 25.188], [5.81, 0.964, 20.641], [0.917, 5.733, 25.558], [0.921, 4.362, 24.089], [8.009, 5.315, 20.325], [7.916, 5.735, 25.564], [2.61, 2.698, 21.562], [2.023, 1.281, 16.34], [7.922, 2.927, 25.618], [0.252, 6.365, 18.003], [6.171, 3.248, 23.803], [6.537, 8.271, 16.986], [7.922, 8.177, 25.619], [4.42, 8.174, 25.617], [7.919, 4.365, 24.092], [4.447, 3.443, 21.977], [9.77, 7.676, 21.769], [4.353, 10.109, 19.914], [4.619, 0.347, 17.931], [2.671, 3.245, 23.797], [4.418, 2.924, 25.617], [5.929, 7.084, 18.585], [7.916, 0.486, 25.567], [9.659, 0.526, 23.607], [5.144, 5.529, 17.785], [4.401, 9.318, 21.865], [0.923, 2.924, 25.616], [2.666, 0.521, 23.606], [2.617, 7.761, 21.634], [8.007, 9.259, 22.012], [4.288, 6.797, 21.893], [8.352, 2.396, 18.307], [3.913, 3.067, 16.571], [4.256, 8.242, 18.671], [7.908, 1.613, 21.906], [0.921, 9.612, 24.09], [9.669, 8.5, 23.803], [6.166, 0.525, 23.607], [0.917, 0.483, 25.56], [4.42, 4.363, 24.09], [2.667, 5.771, 23.605], [7.982, 4.086, 21.987], [6.982, 3.464, 19.723], [6.171, 7.025, 25.191], [6.165, 5.774, 23.605], [6.046, 7.625, 21.77], [0.901, 3.97, 21.864], [2.17, 6.549, 19.858], [4.421, 0.482, 25.562], [2.485, 3.688, 19.834], [6.172, 8.498, 23.803], [6.309, 8.891, 19.986], [9.658, 5.775, 23.606], [6.295, 2.777, 21.48], [9.666, 2.56, 21.59], [9.67, 3.249, 23.803], [2.671, 1.776, 25.19], [2.421, 7.639, 18.189], [4.42, 5.732, 25.561], [2.558, 6.392, 16.718], [7.927, 6.78, 21.783], [9.566, 3.622, 19.734], [6.315, 5.516, 15.168], [9.891, 6.058, 20.458], [0.732, 9.345, 21.991], [7.594, 10.5, 20.547], [7.219, 8.087, 11.565], [9.147, 9.494, 16.846], [3.179, 2.024, 14.829], [5.597, 4.214, 16.453], [9.83, 8.778, 19.848], [0.091, 7.841, 13.296], [6.254, 7.549, 15.08], [1.14, 0.965, 18.642], [0.675, 10.373, 20.283], [0.302, 0.257, 16.91], [2.713, 0.628, 13.506], [5.329, 7.123, 13.156], [9.524, 7.94, 18.017], [6.253, 10.265, 17.042], [4.271, 7.92, 15.183], [0.994, 6.918, 22.242], [9.048, 1.639, 12.571], [6.459, 9.92, 15.097], [2.757, 8.155, 12.92], [0.292, 1.43, 13.371], [0.922, 1.501, 21.463], [1.053, 8.946, 17.507], [6.68, 6.165, 11.874], [1.18, 3.904, 17.864], [8.013, 6.698, 18.563], [6.117, 6.114, 20.306], [0.964, 5.299, 16.414], [2.397, 9.252, 20.012], [9.339, 0.972, 20.034], [7.085, 3.067, 16.958], [0.874, 4.938, 19.742], [9.594, 1.804, 16.925]]}, "run_times": ["melt and quench of 2 cells with the learned potential PET-MAD, 64 runs (180 atoms): 2,368 to 6,278 s each on 4 vCPUs (AMD EPYC, Intel Xeon).", "r²SCAN relaxation, 126 runs (180 atoms): 95 to 953 s each on 16 vCPUs (AMD EPYC, Intel Xeon).", "HSE06 single point, 4 runs (180 atoms): 495 to 912 s each on 16 vCPUs (AMD EPYC, Intel Xeon)."]}